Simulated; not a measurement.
{"formula": "In5Sb", "space_group": "Amm2", "property": "relaxed structure and formation energy", "method": {"name": "r²SCAN", "program": "dft", "known_error": "On alloys and other crystals with few anions or none in our tests, it missed measured formation enthalpies by 0.05 eV per atom and volumes by 1.5% on average. Its competing phases and elements may have used any of our builds. Put on one zero, their energies agreed within 0.13 meV per atom in nine of ten, but about one magnetic run in fifty ended in another state."}, "notes": ["A learned potential took the relaxation's first steps, and DFT finished it. No distortion of lower symmetry was looked for, except any that an order of spins or orbitals brings, so the crystal may be unstable against one.", "The hull is built from a list of measured and predicted phases of these elements, in the same method. Most of those were relaxed by a learned potential and then loosely by DFT, which in a few left the potential's cell as it was.", "The states at the Fermi level are averaged over about 0.1 eV.", "A label such as In1 counts that element's sites, in the structure's order.", "Our list of phases has no other structure of this formula, so none was compared."], "structure": {"cell": {"a": 6.413, "b": 4.208, "c": 12.203}, "sites": [["In", "2a", 0, 0, 0], ["In", "2a", 0, 0, 0.3158], ["In", "2b", 0.5, 0, 0.3342], ["In", "4c", 0.251, 0, 0.6645], ["Sb", "2b", 0.5, 0, 0.0164]], "relaxed_in": "r²SCAN", "before_relaxation": {"source": "a calculated one from the Alexandria database", "space_group": "Cm", "cell": {"a": 12.23, "b": 4.244, "c": 6.515, "beta": 90.69}, "sites": [["In", "2a", 0, 0, 0], ["In", "2a", 0.0027, 0, 0.4983], ["In", "2a", 0.331, 0, 0.2418], ["In", "2a", 0.3502, 0, 0.7403], ["In", "2a", 0.6641, 0, 0.7534], ["Sb", "2a", 0.6483, 0, 0.2483]]}}, "values": {"formation_energy_eV_per_atom": 0.001, "energy_above_hull_meV_per_atom": 97, "cohesive_energy_eV_per_atom": 2.42, "band_gap_eV": 0.0, "states_at_fermi_level_per_eV_per_atom": 0.37, "unenhanced_sommerfeld_coefficient_mJ_per_K2_per_mol_of_atoms": 0.87, "density_g_per_cm3": 7.02, "volume_Å3_per_atom": 27.44, "magnetic_order": "none", "formation_energy_with_spin_orbit_eV_per_atom": 0.0, "band_gap_with_spin_orbit_eV": 0.0, "states_at_fermi_level_with_spin_orbit_per_eV_per_atom": 0.37, "dimensions_of_bonding": 3, "is_polar": true, "nearest_neighbours_Å": {"In–Sb": 3.06, "In–In": 3.08}, "neighbours": {"In1": "6 In (2 at 3.08 and 4 at 3.32 Å) and 2 Sb at 3.21 Å", "In2": "8 In (2 at 3.08, 2 at 3.21 and 4 at 3.23 Å)", "In3": "2 Sb at 3.06 Å and 6 In (2 at 3.21 and 4 at 3.36 Å)", "In4": "8 In at 3.19 to 3.36 Å and 2 Sb at 3.20 Å", "Sb": "8 In (2 at 3.06, 4 at 3.20 and 2 at 3.21 Å)"}, "lowest_mixture_of_other_formulas": [{"formula": "In", "space_group": "Cmce", "share_of_atoms": 0.667, "formation_energy_eV_per_atom": -0.019, "lies_below_the_elements_reference": true, "structure_is_by_analogy": true}, {"formula": "InSb", "space_group": "F-43m", "share_of_atoms": 0.333, "formation_energy_eV_per_atom": -0.249, "structure_is_from": "the Materials Project"}], "energy_above_that_mixture_meV_per_atom": 97}, "notes_on_the_results": {"notes": ["The values with spin–orbit coupling rest on a further run, with no atom moved. All the others leave it out. The coupling's change in the states at the Fermi level is only rough, above all near a band's edge, since its tetrahedra aren't corrected for the bands' curvature.", "The crystal's relaxation began in space group Cm with 6 atoms in the primitive cell, and ended within 0.03 Å of the higher symmetry of space group Amm2.", "The formation energy is relative to tetragonal In and rhombohedral Sb.", "No moments survive from a start with parallel spins."]}, "run_times": {"relaxation_and_ground_state": ["The learned potential PET-MAD, first guess at the structure, which DFT may not use (6 atoms): 10 s on 4 vCPUs (AMD EPYC).", "r²SCAN single point, 3 runs (6 atoms): from 7 s (192 k-points, light settings) to 36 s (60 k-points, spin-polarised) on 4 vCPUs (Intel Xeon), summing to 57 s.", "r²SCAN relaxation, 2 runs (6 atoms): 20 s (216 k-points, 9 steps) and 27 s (540 k-points, 6 steps) on 16 vCPUs (Intel Xeon).", "r²SCAN single point with band energies (6 atoms, 288 k-points, bands at 353 k-points): 17 s on 16 vCPUs (Intel Xeon).", "r²SCAN single point with density of states (6 atoms, 144 k-points, 1,152-point k-mesh for the density of states): 8 s on 16 vCPUs (Intel Xeon).", "r²SCAN+SOC single point with density of states (6 atoms, 144 k-points, 1,152-point k-mesh for the density of states): 46 s on 16 vCPUs (Intel Xeon).", "Together these used 36 vCPU-minutes."]}}